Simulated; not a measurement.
{"formula": "CaLa4Co2", "space_group": "P-1", "property": "electric field gradients and quadrupole couplings", "method": {"name": "r²SCAN", "program": "dft", "known_error": "In our tests on 74 crystals, none a known magnet or with a U, 83 quadrupole couplings lay typically 10% from the measured ones, but small ones can be far off, and in four salts with nearly degenerate d orbitals Fe's Mössbauer splittings were mostly 1.6 to 3 times too large."}, "notes": ["The gradients are for atoms at rest. Vzz is the tensor's principal value of largest size. A coupling is the size of eQVzz/h, for the isotope's tabulated quadrupole moment Q (Stone, IAEA, INDC(NDS)-0833, 2021). A site's number counts its element's sites in the structure's order.", "The gradients are those of the magnetic state, whose order, uneven filling of the orbitals or slight distortion can give a site a gradient or an asymmetry that the structure's symmetry forbids. Where it makes a site's atoms differ, the largest is given. An NQR line leaves out the hyperfine field of that order, which would split it.", "The remaining notes are on the crystal's structure and ground state.", "r²SCAN puts the magnetic metals Cr, Fe and Co too low in energy beside many of their compounds, so one that has been made can seem unstable, most of all where that element is among its competing phases.", "r²SCAN can give a metal moments that are too large, or that the real one lacks, and can choose the wrong order."], "caution": "Some of these results are doubtful; see the notes after them.", "values": {"sites": {"Ca": {"Vzz_1e21_V_per_m2": -1.47, "asymmetry": 0.39, "isotope": "43Ca", "quadrupole_coupling_size_MHz": 1.45, "highest_NQR_line_MHz": 0.307}, "La1": {"Vzz_1e21_V_per_m2": -7.45, "asymmetry": 0.97, "isotope": "139La", "quadrupole_coupling_size_MHz": 37.1, "highest_NQR_line_MHz": 7.15}, "La2": {"Vzz_1e21_V_per_m2": -12.3, "asymmetry": 0.69, "isotope": "139La", "quadrupole_coupling_size_MHz": 61.0, "highest_NQR_line_MHz": 12.4}, "Co": {"Vzz_1e21_V_per_m2": 10.8, "asymmetry": 0.19, "Vzz_axis": "towards a neighbouring La", "isotope": "59Co", "quadrupole_coupling_size_MHz": 109, "highest_NQR_line_MHz": 23.3}}}, "structure": {"cell": {"a": 3.957, "b": 6.163, "c": 9.727, "alpha": 99.73, "beta": 98.96, "gamma": 92.15}, "sites": [["Ca", "1a", 0, 0, 0], ["La", "2i", 0.262, 0.8826, 0.6289], ["La", "2i", 0.2718, 0.5585, 0.2713], ["Co", "2i", 0.2426, 0.3525, 0.5385]], "relaxed_in": "r²SCAN", "starting_structure": "a calculated one from the Alexandria database"}, "ground_state": {"method": "r²SCAN", "program": "dft", "energy_above_hull_meV_per_atom": 108, "magnetic_order": "antiferromagnetic"}, "notes_on_the_results": {"notes": ["By Löwdin's projections, Co's d orbitals hold 7.94 electrons, and dxy + dx²−y² − (dxz + dyz)/2 − dz² is +0.01, with z along the axis of Vzz. These counts move charge from anions to cations, so they compare only between sites with like neighbours, and to about 0.03 electron. A positive imbalance makes Vzz more positive, but uneven p orbitals, which aren't counted, often outweigh it.", "At Ca, La1 and La2, a coarser mesh of k-points may change the gradient by up to a quarter, or by 0.04 × 10²¹ V/m² where it is small.", "Where the asymmetry is near 1, Vzz's sign and axis say little.", "The remaining notes are on the crystal's structure and ground state.", "The crystal's relaxation began in space group C2/m with 7 atoms in the primitive cell, and didn't keep that symmetry."]}, "run_times": {"this_property": ["r²SCAN single point with electric field gradients (14 atoms, 432 k-points, spin-polarised): 20 min on 32 vCPUs (AMD EPYC).", "r²SCAN single point with electric field gradients (14 atoms, 224 k-points, spin-polarised): 20 min on 16 vCPUs (AMD EPYC).", "r²SCAN single point (14 atoms, 240 k-points, spin-polarised): 41 min on 16 vCPUs (AMD EPYC).", "Together these used 27 vCPU-hours."]}}